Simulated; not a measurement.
{"material": "ZrO2 with Lu on 12.5% of the cation sites and Nb on 12.5% of the cation sites, stress-free", "series": ["Fluorite oxides with 4 Lu on cation sites and 4 Nb on cation sites, in a cell of 32 formula units, stress-free: the host changes", "ZrO2 with 4 X on cation sites and 4 Nb on cation sites, in a cell of 32 formula units, stress-free: the element X changes", "ZrO2 with n Lu on cation sites and n Nb on cation sites, in a cell of 32 formula units, stress-free: the number n changes"], "method": "Plane-wave PAW DFT in our DFT code, with static nuclei, in a neutral periodic cell of 32 formula units, Zr24Lu4Nb4O64. Structures were searched with the learned potential PET-MAD, which also proposed the steps, and relaxed on r²SCAN+rVV10's forces at the k-point (¼, ¼, ¼). Values in r²SCAN, PBEsol and LDA are each relaxed again in that functional, on its own lattice, and HSE06's are single points on the r²SCAN+rVV10 structures. Energies, gaps and charges are taken on four k-points that include Γ, after a search for lower electronic states, which also tries spin in the main method, and in the others if the gap is narrow. A gap is between the last filled and the first empty level there, a defect's included. The smooth cutoff is centred at 570 eV, or 510 eV in HSE06. The cell's edges are free and its angles held. The polar phase's long axis is a, its polar and spacer layers alternate along b, and its polar axis is c. Space groups are those of the pure oxides. The starting state was tested for a plateau by relaxing its atoms further, towards 0.001 eV/Å, and then its cell if they moved, and any fall of over 0.5 meV per formula unit was kept. The reversed states and any minimum on a route weren't tested so. The cations are in one fixed quasi-random arrangement. Coordinations are Hoppe's effective ones, with their weighted bond lengths. The dopants' and vacancies' sites aren't searched again in the reversed state, so it can differ in energy. Uniform reversal is a climbing elastic band on which the rows of anions along c are held in step, as is the ions' net shift along a and b. The atoms are otherwise free. A barrier is its top over the starting state. That top wasn't tested for a second unstable direction, so a lower way may lie beside it. The polarisation is half the charge that a reversal moves along c, by Berry phases. Those phases, and the images' and the reversed state's energies, are at (¼, ¼, ¼). The steepest slope is the field along c at which the band's own path would run downhill throughout. Nothing is relaxed in a field, so it only estimates the intrinsic coercive field. Real films switch by nuclei and moving walls, at lower fields. The free path holds no atoms, and its barrier depends on the cell's size. It was searched with PET-MAD, on which its way between the saddles rests. The other methods have only the saddle that is highest in the main one.", "known_errors": ["The checks against measurements give mean differences, for r²SCAN+rVV10 unless another method is named. Our marks were set beforehand. A value's is in brackets, and changes between compositions or stresses have to be within 50% of their size, with 80% going the right way.", "The polarisation by the tetragonal route, against spontaneous ones inferred from Y-doped HfO2 films: 12% off on 3 values (mark 20%). This met our marks.", "That polarisation, against √3 times the remanent one of (111) HfO2 films with Ce, Y or Zr: 2.1 times as large on 5 values (mark 20%); the changes are 46% off; 2 of 2 go the right way. This missed our marks. A remanent value counts only the part of a film that is polar and switches.", "The steepest slope of a uniform reversal's energy against its polarisation, on the route where it's least, against the coercive fields along c of (111) HfO2 films with Ce, Y or Zr: 7.7 times as large on 5 values (mark 50%). This missed our marks. Films switch by nuclei and moving walls.", "Barriers have no measured values. Other dopants weren't checked, nor the effects of vacancies or strain.", "VASP's r²SCAN+rVV10 differs by 4% on 22 barriers (of 74 meV per formula unit on average).", "In undoped crystals, on 24 barriers (of 106 meV per formula unit on average), the differences from the RPA are 5% for r²SCAN+rVV10, 7% for r²SCAN, 5% for PBEsol, 9% for LDA and 12% for HSE06.", "The free path is searched twice, the second time harder, and the lower sound one is kept. ", "Our DFT code warns that the Berry phases' mesh is coarse, but 2×2×4 k-points changed 15 polarisations by 0.3% at most.", "Another quasi-random arrangement of the dopants changed 48 uniform barriers by 11% on average, and 37 meV per formula unit at most."], "starting_state": {"r²SCAN+rVV10": {"a_b_c_A": [5.271, 5.058, 5.086], "volume_per_cation_site_A3": 33.9, "by_element": {"Lu": {"coordination": 6.7, "bond_A": 2.227, "bader_charge_e": 2.22}, "Zr": {"coordination": 6.7, "bond_A": 2.144, "bader_charge_e": 2.69}, "Nb": {"coordination": 6.3, "bond_A": 2.036, "bader_charge_e": 2.88}, "O": {"coordination": 3.3, "bond_A": 2.133, "bader_charge_e": -1.33}}, "mean_anion_shifts_from_fluorite_A": {"tetragonal_along_a": 0.36, "polar_along_c": 0.286, "antipolar_along_c": 0.278}}, "gap_eV": {"r²SCAN+rVV10": 3.42, "HSE06": 4.56}}, "uniform_reversal": {"by the tetragonal structure": {"motion": "The threefold oxygens go back through their fluorite sites, and the same layers end polar.", "barrier_meV_per_formula_unit": {"r²SCAN+rVV10": 32.7, "r²SCAN": 29.7, "PBEsol": 33.8, "LDA": 34.3, "HSE06": 28.4}, "polarisation_uC_per_cm2": {"r²SCAN+rVV10": 53.6, "r²SCAN": 51.1, "PBEsol": 54.4, "LDA": 57.0}, "steepest_slope_as_a_field_there_and_back_MV_per_cm": {"r²SCAN+rVV10": [8.2, 9.3], "r²SCAN": [7.1, 8.5], "PBEsol": [8.4, 9.4], "LDA": [9.5, 10.1]}, "reversed_state's_energy_meV_per_formula_unit": {"r²SCAN+rVV10": -1.3, "r²SCAN": -1.4, "PBEsol": -1.2, "LDA": -1.1}, "r²SCAN+rVV10": {"band": "It began as a straight one by the undistorted tetragonal structure, since a band by way of the relaxed tetragonal minimum was higher.", "anions'_mean_travel_against_the_cations_A": 0.571, "effective_charge_of_an_anion_over_that_travel_e": -1.98, "images": {"charge_switched_uC_per_cm2": [0.0, 7.2, 14.4, 21.7, 28.6, 41.2, 54.9, 67.4, 79.5, 85.8, 92.8, 99.8, 107.2], "energy_meV_per_formula_unit": [0.0, 5.8, 17.7, 28.4, 31.9, 23.0, 13.0, 23.5, 32.8, 29.4, 17.9, 4.8, -1.3], "largest_force_left_eV_per_A": 0.04}}, "top": {"r²SCAN+rVV10": {"a_b_c_A": [5.256, 5.093, 5.092], "volume_per_cation_site_A3": 34.07, "by_element": {"Lu": {"coordination": 6.7, "bond_A": 2.237, "bader_charge_e": 2.23}, "Zr": {"coordination": 6.3, "bond_A": 2.136, "bader_charge_e": 2.69}, "Nb": {"coordination": 5.2, "bond_A": 1.98, "bader_charge_e": 2.87}, "O": {"coordination": 3.0, "bond_A": 2.12, "bader_charge_e": -1.33}}, "mean_anion_shifts_from_fluorite_A": {"tetragonal_along_a": 0.313, "polar_along_c": -0.128, "antipolar_along_c": -0.1}}, "gap_eV": {"r²SCAN+rVV10": 3.55, "HSE06": 4.73}}}, "with the layers changing roles": {"motion": "The spacer layers turn polar as the polar ones turn into spacers. Halfway is the Pbcn structure, or the tetragonal one where the antipolar shift vanishes.", "barrier_meV_per_formula_unit": {"r²SCAN+rVV10": 84.9, "r²SCAN": 55.3, "PBEsol": 84.0, "HSE06": 35.0}, "HSE06_along_the_band": {"about": "The r²SCAN+rVV10 top is image 5, where the start is 0. HSE06 was run on each inner image whose r²SCAN+rVV10 energy over the start is positive and exceeds 80% of HSE06's at that top, and its highest counts as its top. Its own path wasn't relaxed.", "energy_by_image_meV_per_formula_unit": {"2": 17.5, "3": 33.0, "4": 35.0, "5": 26.0, "6": 21.3, "7": 20.6, "8": 31.9, "9": 33.2, "10": 18.5}}, "another_way": "In r²SCAN+rVV10 this band keeps an antipolar shift halfway, as the Pbcn structure does. A second band to the same state, begun by the tetragonal structure, has a barrier of 31.8 meV per formula unit. So this route's other values aren't for the lowest way to that state.", "polarisation_uC_per_cm2": {"r²SCAN+rVV10": 53.3, "r²SCAN": 50.5, "PBEsol": 54.1, "LDA": 56.8}, "steepest_slope_as_a_field_there_and_back_MV_per_cm": {"r²SCAN+rVV10": [12.4, 13.6], "r²SCAN": [9.3, 10.2], "PBEsol": [11.7, 13.4]}, "reversed_state's_energy_meV_per_formula_unit": {"r²SCAN+rVV10": -3.5, "r²SCAN": -3.7, "PBEsol": -3.2, "LDA": -3.0}, "no_field": "In LDA the band takes another way, or is too irregular for one.", "antipolar_shift_near_halfway_A": {"r²SCAN+rVV10": 0.34, "r²SCAN": 0.36, "PBEsol": 0.34, "LDA": 0.01}, "r²SCAN+rVV10": {"anions'_mean_travel_against_the_cations_A": 0.571, "effective_charge_of_an_anion_over_that_travel_e": -1.97, "images": {"charge_switched_uC_per_cm2": [0.0, 10.5, 22.7, 34.3, 43.8, 51.8, 52.4, 54.2, 62.2, 71.9, 83.2, 95.6, 106.5], "energy_meV_per_formula_unit": [0.0, 10.3, 36.3, 65.7, 82.0, 85.0, 84.9, 84.9, 83.1, 68.9, 39.0, 7.9, -3.5], "largest_force_left_eV_per_A": 0.04}}, "top": {"r²SCAN+rVV10": {"a_b_c_A": [5.607, 5.025, 5.174], "volume_per_cation_site_A3": 36.44, "by_element": {"Lu": {"coordination": 5.8, "bond_A": 2.191, "bader_charge_e": 2.23}, "Zr": {"coordination": 5.7, "bond_A": 2.093, "bader_charge_e": 2.7}, "Nb": {"coordination": 5.4, "bond_A": 1.973, "bader_charge_e": 2.89}, "O": {"coordination": 2.8, "bond_A": 2.081, "bader_charge_e": -1.33}}, "mean_anion_shifts_from_fluorite_A": {"tetragonal_along_a": 0.515, "polar_along_c": 0.007, "antipolar_along_c": 0.323}}, "gap_eV": {"r²SCAN+rVV10": 3.92, "HSE06": 5.11}}}, "across the cation planes": {"motion": "The threefold oxygens go on through a plane of cations, by the Pbcm structure. That moves charge the opposite way to the other two routes.", "barrier_meV_per_formula_unit": {"r²SCAN+rVV10": 122.1, "r²SCAN": 133.9, "PBEsol": 126.4, "LDA": 125.1, "HSE06": 152.0}, "polarisation_uC_per_cm2": {"r²SCAN+rVV10": 66.3, "r²SCAN": 68.2, "PBEsol": 66.1, "LDA": 65.6}, "steepest_slope_as_a_field_there_and_back_MV_per_cm": {"r²SCAN+rVV10": [13.8, 14.1], "r²SCAN": [14.7, 14.9], "PBEsol": [14.6, 15.2], "LDA": [14.9, 15.6]}, "reversed_state's_energy_meV_per_formula_unit": {"r²SCAN+rVV10": 0.0, "r²SCAN": 0.1, "PBEsol": 0.0, "LDA": -0.1}, "r²SCAN+rVV10": {"anions'_mean_travel_against_the_cations_A": 0.697, "effective_charge_of_an_anion_over_that_travel_e": -2.01, "images": {"charge_switched_uC_per_cm2": [0.0, 8.9, 19.4, 32.4, 48.0, 66.0, 84.2, 99.9, 113.1, 123.9, 132.7], "energy_meV_per_formula_unit": [0.0, 7.4, 31.9, 69.6, 106.9, 121.9, 107.6, 72.5, 33.8, 7.8, 0.0], "largest_force_left_eV_per_A": 0.04}}, "top": {"r²SCAN+rVV10": {"a_b_c_A": [5.287, 5.0, 5.013], "volume_per_cation_site_A3": 33.13, "by_element": {"Lu": {"coordination": 6.5, "bond_A": 2.232, "bader_charge_e": 2.21}, "Zr": {"coordination": 6.2, "bond_A": 2.129, "bader_charge_e": 2.67}, "Nb": {"coordination": 5.8, "bond_A": 2.01, "bader_charge_e": 2.85}, "O": {"coordination": 3.0, "bond_A": 2.106, "bader_charge_e": -1.32}}, "mean_anion_shifts_from_fluorite_A": {"tetragonal_along_a": 0.368, "polar_along_c": 0.623, "antipolar_along_c": 0.622}}, "gap_eV": {"r²SCAN+rVV10": 3.45, "HSE06": 4.57}}}}, "easiest_uniform_route": {"r²SCAN+rVV10": "with the layers changing roles or by the tetragonal structure (within 2 meV)", "note": "r²SCAN+rVV10 counts the second band with the layers changing roles. The other methods have only the first bands."}, "lowest_free_path_found": {"search": "PET-MAD relaxed 14 paths, towards 3 reversed states. The one that was kept, by its r²SCAN+rVV10 top, began as the route by the tetragonal structure, taken as a moving front. It has 3 high summits in PET-MAD, of which r²SCAN+rVV10 refined 1. No path began from the second, lower band with the layers changing roles, which might have led to a lower one.", "barrier_meV_per_formula_unit": {"r²SCAN+rVV10": 24.2, "r²SCAN": 20.4, "PBEsol": 25.8, "LDA": 26.3, "HSE06": 17.2}, "r²SCAN+rVV10": {"barrier_eV_per_cell": 0.77, "barrier_over_the_lowest_uniform_one": 0.76, "rows_of_oxygen_at_the_top": {"under a fifth of the way": 2, "on their way": 6, "over four fifths of the way": 0}}, "top": {"r²SCAN+rVV10": {"a_b_c_A": [5.265, 5.09, 5.098], "volume_per_cation_site_A3": 34.15, "by_element": {"Lu": {"coordination": 6.9, "bond_A": 2.249, "bader_charge_e": 2.23}, "Zr": {"coordination": 6.4, "bond_A": 2.138, "bader_charge_e": 2.69}, "Nb": {"coordination": 5.0, "bond_A": 1.963, "bader_charge_e": 2.86}, "O": {"coordination": 3.1, "bond_A": 2.12, "bader_charge_e": -1.33}}, "mean_anion_shifts_from_fluorite_A": {"tetragonal_along_a": 0.318, "polar_along_c": 0.14, "antipolar_along_c": 0.121}}, "gap_eV": {"r²SCAN+rVV10": 3.57, "HSE06": 4.72}}}, "changes": {"from": "ZrO2, stress-free", "the barrier to uniform reversal by the tetragonal structure, in meV per formula unit": {"r²SCAN+rVV10": -9.5, "r²SCAN": -11.1, "PBEsol": -7.7, "LDA": -4.7, "HSE06": -12.7, "methods_agree_on_the_sign": "yes"}, "the barrier to uniform reversal with the layers changing roles, in meV per formula unit": {"r²SCAN+rVV10": -24.2, "r²SCAN": -23.9, "PBEsol": -24.0, "HSE06": -24.5, "methods_agree_on_the_sign": "yes among these, but there is no value in LDA", "note": "The other case's record lists a doubt on this."}, "the barrier to uniform reversal across the cation planes, in meV per formula unit": {"r²SCAN+rVV10": -7.0, "r²SCAN": -8.5, "PBEsol": -8.4, "LDA": -5.6, "HSE06": -11.8, "methods_agree_on_the_sign": "yes"}, "the barrier on the lowest free path found, in meV per formula unit": {"r²SCAN+rVV10": -18.0, "r²SCAN": -20.4, "PBEsol": -15.8, "LDA": -12.0, "HSE06": -23.7, "methods_agree_on_the_sign": "yes"}, "the polarisation that reverses by the tetragonal structure, in μC/cm²": {"r²SCAN+rVV10": -0.1, "r²SCAN": -0.6, "PBEsol": -0.1, "LDA": 0.6, "methods_agree_on_the_sign": "no"}, "the polarisation that reverses across the cation planes, in μC/cm²": {"r²SCAN+rVV10": -0.2, "r²SCAN": 0.4, "PBEsol": -0.1, "LDA": -0.5, "methods_agree_on_the_sign": "no"}}, "r²SCAN+rVV10_structure_at_the_top_by_the_tetragonal_structure": {"cell_A": [[10.511, 0.0, 0.0], [0.0, 10.185, 0.0], [0.0, 0.0, 10.184]], "fractional_positions": {"Lu": "0.9931 0.0011 0.0273; 0.5029 0.2470 0.2743; 0.4994 0.5038 0.5277; 0.7480 0.7498 0.0221", "Zr": "0.9918 0.0050 0.5247; 0.0014 0.2453 0.2759; 0.0111 0.2454 0.7789; 0.9957 0.4978 0.0280; 0.9986 0.5065 0.5250; 0.0052 0.7530 0.2727; 0.0113 0.7449 0.7788; 0.2579 0.0024 0.2732; 0.2533 0.0038 0.7769; 0.2419 0.2416 0.0283; 0.2448 0.2457 0.5282; 0.2596 0.5020 0.7777; 0.2454 0.7415 0.0315; 0.2412 0.7554 0.5259; 0.4961 0.0050 0.0271; 0.4946 0.0018 0.5236; 0.5039 0.2463 0.7728; 0.4944 0.5011 0.0281; 0.5089 0.7513 0.2756; 0.7581 0.0026 0.2752; 0.7600 0.0043 0.7809; 0.7421 0.2448 0.0308; 0.7394 0.2382 0.5309; 0.7439 0.7505 0.5252", "Nb": "0.2643 0.5030 0.2857; 0.5060 0.7472 0.7817; 0.7584 0.5078 0.2796; 0.7633 0.4993 0.7734", "O": "0.1437 0.1138 0.1521; 0.1029 0.1283 0.4020; 0.1455 0.1168 0.6471; 0.1119 0.1200 0.8954; 0.0796 0.3482 0.1226; 0.1662 0.3747 0.3774; 0.0890 0.3619 0.6284; 0.1653 0.3629 0.8813; 0.1584 0.6000 0.1526; 0.1039 0.6232 0.3976; 0.1534 0.6177 0.6486; 0.1043 0.6165 0.9041; 0.1009 0.8495 0.1323; 0.1557 0.8727 0.3853; 0.0846 0.8622 0.6313; 0.1662 0.8579 0.8795; 0.3895 0.1291 0.1444; 0.3524 0.1282 0.4019; 0.3954 0.1354 0.6478; 0.3571 0.1245 0.8998; 0.3284 0.3950 0.1339; 0.4055 0.3998 0.3726; 0.3405 0.3873 0.6343; 0.4148 0.3847 0.8833; 0.4019 0.6321 0.1509; 0.3470 0.6359 0.3948; 0.4036 0.6456 0.6576; 0.3552 0.6302 0.9004; 0.3455 0.8856 0.1298; 0.4081 0.8843 0.3820; 0.3329 0.8983 0.6252; 0.4146 0.8784 0.8747; 0.6437 0.1067 0.1441; 0.6092 0.1256 0.4065; 0.6432 0.1035 0.6490; 0.6067 0.1287 0.8998; 0.5846 0.3512 0.1134; 0.6725 0.3779 0.3794; 0.5958 0.3488 0.6315; 0.6718 0.3792 0.8772; 0.6532 0.6003 0.1519; 0.6104 0.6283 0.3957; 0.6616 0.6089 0.6557; 0.5958 0.6262 0.8949; 0.5917 0.8585 0.1302; 0.6555 0.8737 0.3882; 0.5759 0.8416 0.6284; 0.6523 0.8685 0.8712; 0.8849 0.1425 0.1527; 0.8559 0.1294 0.4012; 0.8945 0.1411 0.6480; 0.8565 0.1331 0.8995; 0.8292 0.3957 0.1378; 0.9169 0.3926 0.3787; 0.8382 0.3971 0.6343; 0.9145 0.3839 0.8815; 0.9045 0.6270 0.1528; 0.8496 0.6265 0.3973; 0.9035 0.6407 0.6431; 0.8522 0.6165 0.8901; 0.8498 0.8856 0.1435; 0.9073 0.8808 0.3869; 0.8295 0.9004 0.6218; 0.9044 0.8768 0.8750"}}, "notes_on_the_results": {"doubts": ["In LDA the band with the layers changing roles settled on another way than in r²SCAN+rVV10, so its top (34.4 meV per formula unit) isn't counted as this route's barrier."]}, "run_times": ["tighter r²SCAN+rVV10 relaxations of the phases in our DFT code, 12 runs (96 atoms): 52 to 353 s each on 8 vCPUs (AMD EPYC, Intel Xeon).", "one route's r²SCAN+rVV10 relaxations and elastic bands in our DFT code, with starts and steps from PET-MAD, 5 runs (96 atoms): 554 to 1,121 s each on 8 vCPUs (AMD EPYC).", "a search for paths with PET-MAD, and its r²SCAN+rVV10 saddles in our DFT code, 2 runs (96 atoms): 1,410 to 2,155 s each on 16 vCPUs (AMD EPYC).", "r²SCAN+rVV10 single points in our DFT code, with a search for lower electronic states and Bader charges (96 atoms): 676 s on 16 vCPUs (Intel Xeon).", "the phases, bands and saddle relaxed again in r²SCAN, in our DFT code, with steps from PET-MAD (96 atoms): 2,254 s on 8 vCPUs (AMD EPYC).", "tighter r²SCAN relaxations of the phases in our DFT code (96 atoms): 283 s on 8 vCPUs (Intel Xeon).", "r²SCAN single points in our DFT code, with a search for lower electronic states (96 atoms): 365 s on 16 vCPUs (AMD EPYC).", "the phases, bands and saddle relaxed again in PBEsol, in our DFT code, with steps from PET-MAD (96 atoms): 1,013 s on 8 vCPUs (AMD EPYC).", "tighter PBEsol relaxations of the phases in our DFT code (96 atoms): 217 s on 8 vCPUs (AMD EPYC).", "PBEsol single points in our DFT code, with a search for lower electronic states (96 atoms): 116 s on 16 vCPUs (AMD EPYC).", "the phases, bands and saddle relaxed again in LDA, in our DFT code, with steps from PET-MAD (96 atoms): 2,671 s on 8 vCPUs (AMD EPYC).", "tighter LDA relaxations of the phases in our DFT code (96 atoms): 375 s on 8 vCPUs (Intel Xeon).", "LDA single points in our DFT code, with a search for lower electronic states (96 atoms): 52 s on 16 vCPUs (AMD EPYC).", "HSE06 single points in our DFT code, with a search for lower electronic states (96 atoms): 59 s on one H200.", "r²SCAN+rVV10 single points in our DFT code, with a search for lower electronic states and Berry phases (96 atoms): 1,135 s on 16 vCPUs (AMD EPYC).", "r²SCAN single points in our DFT code, with a search for lower electronic states and Berry phases (96 atoms): 696 s on 16 vCPUs (AMD EPYC).", "PBEsol single points in our DFT code, with a search for lower electronic states and Berry phases (96 atoms): 327 s on 16 vCPUs (AMD EPYC).", "LDA single points in our DFT code, with a search for lower electronic states and Berry phases (96 atoms): 324 s on 16 vCPUs (AMD EPYC).", "r²SCAN+rVV10 single points in our DFT code, with a search for lower electronic states, 3 runs (96 atoms): 86 to 277 s each on 16 vCPUs (AMD EPYC, Intel Xeon).", "HSE06 single points in our DFT code, with a search for lower electronic states (96 atoms): 88 s on one H100."]}